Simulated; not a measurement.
{"formula": "Sc5Ni2Ag", "space_group": "I4/mcm", "property": "magnetic ground state among collinear orders", "method": {"name": "r²SCAN", "program": "dft", "known_error": "On metals with no moment on V to Ni or in an f shell in our tests, it told rightly whether a magnet has a net moment or is an antiferromagnet in 4 of 7, gave moments to 7 of 18 that have no magnetic order, and made weak magnets' moments several times too large. Its competing phases and elements may have used any of our builds. Put on one zero, their energies agreed within 0.13 meV per atom in nine of ten, but about one magnetic run in fifty ended in another state."}, "notes": ["The moments are spins alone, and a site's is that within a sphere whose radius is about 0.4 of its atom's shortest bond.", "A label such as Sc1 counts that element's sites, in the structure's order.", "The polarisation is averaged over about 0.1 eV."], "caution": "Some of these results are doubtful; see the notes after them.", "values": {"magnetic_order": "ferromagnetic", "kind_of_order_is_decided_in_this_method": false, "net_moment_μB_per_formula_unit": 0.56, "magnetisation_T": 0.042, "site_moments_μB": {"Sc1": 0.15, "Sc2": 0.04}, "spin_polarisation_at_fermi_level_percent": 4, "list_of_orders": [{"order": "parallel spins", "energy_meV_per_magnetic_atom": 0}, {"order": "no moments", "energy_meV_per_magnetic_atom": 11.0}]}, "structure": {"cell": {"a": 7.196, "c": 11.977}, "sites": [["Sc", "4c", 0, 0, 0], ["Sc", "16l", 0.1592, 0.6592, 0.1367], ["Ni", "8h", 0.3697, 0.8697, 0], ["Ag", "4a", 0, 0, 0.25]], "relaxed_in": "r²SCAN", "starting_structure": "a calculated one from the Alexandria database"}, "ground_state": {"method": "r²SCAN", "program": "dft", "energy_above_hull_meV_per_atom": 28}, "notes_on_the_results": {"notes": ["By their coarse meshes of k-points, the list's energies can be several meV off.", "The magnetic order is undecided, since a rougher run with opposed spins, which are slight within the atomic spheres, ended near or below parallel spins and wasn't followed up. The values are for the lowest of the other states. DFT often gives a metal weak moments that the real one lacks, so this one's may not be real.", "No state is clearly lower than this one, of those found from eight collinear starts. The list's distances and energies, per magnetic atom, are from rougher runs with fewer k-points, on the structure relaxed from parallel spins. With the full k-points, and relaxed only where that promised a gain, the best other state lies 10.4 meV per magnetic atom higher. Most of the moment lies outside the spheres of the atoms that count as magnetic, so these energies aren't couplings between those atoms' spins. One rougher run, whose opposed spins are slight within the atomic spheres, ended 1.7 meV per magnetic atom below parallel spins, and isn't counted among the other states. So parallel spins may lead by less or not at all. The atoms that count as magnetic here are 1/5 of the Sc."]}}